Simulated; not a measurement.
{"formula": "Nb5B6", "space_group": "Cmmm", "property": "electron–phonon coupling and superconductivity", "method": {"name": "Harmonic phonons and their coupling to the electrons by linear response in r²SCAN, without spin–orbit coupling, and then the isotropic Eliashberg equations, with an assumed μ* of 0.13, the conventional value (arXiv:cond-mat/9604124), which we take at the phonons' root mean square energy", "program": "dft", "known_error": "In our tests on 39 superconductors it gave 0.3 to 5.5 times the measured transition temperature, and typically 1.3 times, on 20 its λ was typically 1.5 times the value inferred from experiment, and a few metals that hardly superconduct, or don't, got transitions of up to 12 K."}, "notes": ["The mesh of phonons stands for a supercell 13 Å wide. The electrons' smearing of 0.4 eV, with which the phonons were calculated, can hide a weak charge-density wave. For the sums over the Fermi surface, the phonons and their coupling were interpolated onto a much denser mesh.", "A transition temperature of zero means that none was found down to 0.1 K.", "Our own script gets the gap at 0 K, which is Δ and not 2Δ, from the isotropic transition by Mitrović's fit, the coherence length from that gap, and the penetration depth from λ and the plasma energy, as means over directions for a crystal without defects."], "caution": "Some of these results are doubtful; see the notes after them.", "values": {"electron_phonon_coupling_lambda": 0.33, "lambda_by_the_element_that_moves": {"Nb": 0.23, "B": 0.1}, "three_lowest_branches_share_of_lambda_percent": 15, "most_strongly_coupled_share_of_the_zone_that_gives_half_of_lambda_percent": 43, "superconducting_temperature_K": 0.11, "superconducting_temperature_at_other_mu_star_K": {"0.10": 0.42, "0.16": 0}, "superconducting_temperature_anisotropic_K": 0.14, "superconducting_temperature_by_mcmillans_formula_K": 0.12, "superconducting_temperature_by_allen_and_dynes_formula_K": 0.12, "superconducting_gap_meV": 0.016, "london_penetration_depth_nm": 45, "coherence_length_nm": 6100, "sommerfeld_coefficient_with_phonon_enhancement_mJ_per_K2_per_mol_of_formula_units": 9.3, "states_of_both_spins_at_fermi_level_per_eV_per_atom": 0.27, "plasma_energy_eV": 5.0, "root_mean_square_fermi_speed_1e6_m_per_s": 0.63, "coupling_weighted_logarithmic_mean_phonon_energy_meV": 36, "coupling_weighted_root_mean_square_phonon_energy_meV": 46, "lambda_times_mean_square_phonon_energy_meV2": 690, "phonon_energy_below_which_half_of_lambda_lies_meV": 30, "highest_phonon_energy_meV": 93}, "structure": {"cell": {"a": 3.154, "b": 22.802, "c": 3.305}, "sites": [["Nb", "2a", 0, 0, 0], ["Nb", "4i", 0, 0.3858, 0], ["Nb", "4j", 0, 0.1943, 0.5], ["B", "4i", 0, 0.2726, 0], ["B", "4j", 0, 0.0817, 0.5], ["B", "4j", 0, 0.4604, 0.5]], "relaxed_in": "r²SCAN", "starting_structure": "a calculated one from the Materials Project"}, "ground_state": {"method": "r²SCAN", "program": "dft", "energy_above_hull_meV_per_atom": 0, "magnetic_order": "none"}, "notes_on_the_results": {"notes": ["The anisotropic transition temperature is from equations that let the gap vary over the Fermi surface, and follow the density of states away from the Fermi level. At a quarter of that temperature, the middle 90% of the states at the Fermi level have gaps of 0.014 to 0.025 meV, a spread of 59% of their mean. With a transition under 1 K, that spread is unsure, and isn't among the values.", "With an eighth of the points on the mesh for the Fermi surface, λ comes out 8% higher, and the transition 0.1 K higher. That is usually mostly the coarser mesh's own error, and no error bar. The full mesh's density of states is within 3% of the converged one. The phonons' own mesh wasn't refined. At q = (0, 1, 0), q = (0, 1, 0.5), q = (0.5, 0.5, 0) and q = (0.5, 0.5, 0.5) in the reciprocal axes of the cell that is given, where a distortion would double the primitive cell, the phonons are merely interpolated, so an instability there could be missed."]}, "run_times": {"this_property": ["r²SCAN single point (11 atoms, 100 k-points): 5 s on 4 vCPUs (AMD EPYC).", "r²SCAN single point (11 atoms, 880 k-points): 8 s on 16 vCPUs (AMD EPYC).", "r²SCAN relaxation (11 atoms, 495 k-points, 3 steps): 8 s on 16 vCPUs (AMD EPYC).", "r²SCAN DFPT electron–phonon coupling with its ground state, Boltzmann resistivity and Eliashberg equations (11 atoms, 540 k-points, 20-point q-mesh, 4,320-point fine k- and q-mesh): 2.7 h on 60 vCPUs (Intel Xeon).", "Together these used 160 vCPU-hours."]}}